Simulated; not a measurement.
{"formula": "Pa2H4Te3", "space_group": "C2/m", "property": "refractive index and optical absorption", "method": {"name": "r²SCAN by independent particles, moved to HSE06's gap, without excitons, local fields, phonons or spin–orbit coupling", "program": "dft", "known_error": "In our tests on 54 crystals with direct gaps over 1.2 eV, it missed the refractive index measured below the gap by 3% on average, while Abbe numbers were about a quarter too high, and absorption near the edge was often only half the measured."}, "notes": ["If p, d or f levels of Pa and Te form a band edge, spin–orbit coupling mixes them, which can brighten a weak or forbidden transition, though not one that parity forbids. r²SCAN misplaces the f levels of Pa, so the transitions from or to them are unreliable.", "The onsets share the error of HSE06's gap. In our three tests on gaps that end in an empty f level, HSE06 without spin–orbit coupling lay 0 to 1.1 eV above the measured optical gap.", "Coordinates of k are in the reciprocal axes of the conventional cell.", "The remaining notes are on the crystal's structure and ground state.", "Few compounds of Pa have been made, so a missing competing phase is likelier than usual.", "With spin–orbit coupling a gap in r²SCAN is usually too narrow, so it needn't be nearer the real one than the gap without."], "caution": "Some of these results are doubtful; see the notes after them.", "structure": {"cell": {"a": 9.971, "b": 3.854, "c": 8.027, "beta": 98.65}, "sites": [["Pa", "4i", 0.3109, 0, 0.2111], ["H", "4i", 0.1182, 0, 0.6986], ["H", "4i", 0.2657, 0, 0.9289], ["Te", "2a", 0, 0, 0], ["Te", "4i", 0.3789, 0, 0.6216]], "relaxed_in": "r²SCAN", "starting_structure": "a calculated one from the Alexandria database"}, "values": {"refractive_index_at_long_wavelengths": 4.03, "electronic_permittivity": 16.3, "refractive_index_at_589_nm": 5.01, "refractive_index_at_589_nm_by_polarisation": {"along b": 4.06, "at 34° from c": 4.84, "at 25° from a": 5.97}, "birefringence_at_long_wavelengths": 0.645, "birefringence_at_589_nm": 1.909, "abbe_number": null, "onset_of_direct_absorption_at_1_per_μm_eV": 1.27, "onset_above_band_gap_eV": 0.22, "onset_of_direct_absorption_at_10_per_μm_eV": 1.49, "direct_absorption_at_589_nm_per_μm": 41, "efficiency_of_an_ideal_solar_cell_0.5_μm_thick_by_direct_absorption_percent": 25.9}, "ground_state": {"method": "r²SCAN", "program": "dft", "energy_above_hull_meV_per_atom": 78, "magnetic_order": "none"}, "notes_on_the_results": {"notes": ["Every transition is moved up by 0.46 eV, which makes the least direct gap 1.22 eV, as in HSE06. The band gap in HSE06 is 1.05 eV, and without phonons nothing is absorbed between the two.", "The transition across r²SCAN's least direct gap, at a point near k = (0.53, 0.03, −0.38), is forbidden or nearly so: its Kane energy 2|p|²/m is under 0.01 eV. The first transition at that point whose mean Kane energy is 1 eV or more lies 2.78 eV higher.", "The polarisations' onsets lie close together: their spread, from where one reaches 1 per μm to where all do, is 0.05 eV.", "Up to 8 eV, the mean ε₂, smoothed by 0.1 eV, has peaks of 20 at 2.3 eV and 13 at 4.9 eV.", "Light of 589 nm lies above the direct gap, so the index there is the real part of a complex one, which we haven't tested and which can change fast with the wavelength. The mean index doesn't rise from 656 nm to 486, where it is 4.85 and 3.71, so it has no Abbe number.", "Sunlight (AM1.5G) offers 45.4 mA/cm² above the band gap of 1.05 eV, of which a film 500 nm thick on a mirror, with no reflection at its front, absorbs 37.2 by direct transitions. With only the radiative loss of a perfect absorber with that gap, a film's efficiency would be 25.9%.", "Spin–orbit coupling, which is left out, narrows the least direct gap by 0.25 eV, and may move the onsets by as much.", "The remaining notes are on the crystal's structure and ground state.", "Without spin–orbit coupling, a narrow gap in r²SCAN of a compound of Sb, Te, Hg or Tl can be too wide as well as too narrow."]}, "run_times": {"this_property": ["HSE06 single point with band energies (9 atoms, 98 k-points, bands at 10 k-points): 2.5 min on 16 vCPUs (Intel Xeon).", "HSE06 single point (9 atoms, 98 k-points): 64 s on 16 vCPUs (Intel Xeon).", "r²SCAN single point with independent-particle optics (9 atoms, 225 k-points, 95 bands, k·p interpolation between the k-points): 2.6 min on 4 vCPUs (Intel Xeon).", "r²SCAN single point with independent-particle optics (9 atoms, 225 k-points, 1 k-point for the optics, 37 empty bands): 61 s on 4 vCPUs (Intel Xeon).", "Together these used 72 vCPU-minutes."]}}